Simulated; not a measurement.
{"series": "On amorphous ZrF₄, one Zr atom takes 1 of an anionic ligand in exchange for the surface's halide", "what_changes": "the ligand", "about": "These values are gathered from the members' own records, and the series may have further members that aren't given here. A pair of members is compared in the methods that have both. The methods disagree on it if two put it in opposite orders, each by more than any stated margin, and it's otherwise too close to tell if one is within that margin. Signs are counted likewise. A percentage is null where the mean size is within the margin. Agreement between methods doesn't show that they're right.", "quantities": [{"quantity": "the energy to take up the last ligand from its acid, in eV", "methods_and_checks": ["A model of a step in thermal atomic layer etching. Materials and reagents are varied systematically, so this pair needn't be a known or workable etch. Each value is the energy of its equation's right side less the left, so a large positive one is a very unfavourable step. What isn't in square brackets is a gas. Each gas is the one written molecule, though some would condense or form dimers, as those of Al and Ga do strongly. Plane-wave PAW DFT, with no zero-point terms. Learned potentials proposed the structures, r²SCAN+rVV10 converged them, and any other method is a single point on those. RPBE has no dispersion term, so can put a state that dispersion binds, as it does a large adsorbed molecule, far too high. This sort missed our check against the temperatures at which chlorosilanes and TiCl₄ begin to etch fluoride powders, which tests only an order. Over 17 cases, the energy of an atom's whole removal from one flat face in r²SCAN+rVV10 put 28 of 38 like pairs (74%) in the measured order, where the mark was 75% and chance gives 50%. Those cases rest on seven slabs, and no other ligand or sort of surface was tested. With two or more ligands on the atom, one search alone can miss a far lower form. "], "members": [{"member": "Br", "note": "[surface] + HBr → [Zr with 1 Br] + HF. Its own record lists a doubt.", "r²SCAN+rVV10": 0.24, "HSE06-D3(BJ)": 0.15, "rev-vdW-DF2": 0.28, "RPBE": 0.36, "ωB97M-V": 0.28}, {"member": "CH₃", "note": "[surface] + CH₄ → [Zr with 1 CH₃] + HF. Its own record lists a doubt.", "r²SCAN+rVV10": 2.51, "HSE06-D3(BJ)": 2.35, "rev-vdW-DF2": 2.46, "RPBE": 2.45, "ωB97M-V": 2.43}, {"member": "Cl", "note": "[surface] + HCl → [Zr with 1 Cl] + HF. Its own record lists a doubt.", "r²SCAN+rVV10": 0.26, "HSE06-D3(BJ)": 0.18, "rev-vdW-DF2": 0.28, "RPBE": 0.34, "ωB97M-V": 0.28}, {"member": "C₂H₅", "note": "[surface] + C₂H₆ → [Zr with 1 C₂H₅] + HF. Its own record lists a doubt.", "HSE06-D3(BJ)": 2.11, "rev-vdW-DF2": 2.24, "RPBE": 2.38, "ωB97M-V": 2.34}, {"member": "H", "note": "[surface] + H₂ → [Zr with 1 H] + HF. With 1 H, 1 H lies under the surface, and no way there was calculated. So that state's energy isn't that of binding on top. Its own record lists a doubt.", "r²SCAN+rVV10": 2.02, "HSE06-D3(BJ)": 1.84, "rev-vdW-DF2": 2.04, "ωB97M-V": 1.99}, {"member": "I", "note": "[surface] + HI → [Zr with 1 I] + HF. Its own record lists a doubt.", "r²SCAN+rVV10": 0.37, "HSE06-D3(BJ)": 0.24, "rev-vdW-DF2": 0.41, "RPBE": 0.5, "ωB97M-V": 0.44}, {"member": "NMe₂", "note": "[surface] + HNMe₂ → [Zr with 1 NMe₂] + HF. NMe₂ is dimethylamide. Its own record lists a doubt.", "r²SCAN+rVV10": 0.74, "HSE06-D3(BJ)": 0.66, "rev-vdW-DF2": 0.72, "RPBE": 0.99, "ωB97M-V": 0.75}, {"member": "OCH₃", "note": "[surface] + CH₃OH → [Zr with 1 OCH₃] + HF. Its own record lists a doubt.", "r²SCAN+rVV10": 0.03, "HSE06-D3(BJ)": -0.02, "rev-vdW-DF2": 0.01, "RPBE": 0.15, "ωB97M-V": 0.02}, {"member": "acac", "note": "[surface] + Hacac → [Zr with 1 acac] + HF. acac is acetylacetonate. Its own record lists a doubt.", "r²SCAN+rVV10": -0.72, "HSE06-D3(BJ)": -0.71, "rev-vdW-DF2": -0.51, "RPBE": 0.31, "ωB97M-V": -0.81}, {"member": "hfac", "note": "[surface] + Hhfac → [Zr with 1 hfac] + HF. hfac is hexafluoroacetylacetonate. Its own record lists a doubt.", "r²SCAN+rVV10": -0.37, "HSE06-D3(BJ)": -0.34, "rev-vdW-DF2": -0.18, "RPBE": 0.44, "ωB97M-V": -0.41}]}, {"quantity": "the energy for the atom to leave with its ligands, in eV", "methods_and_checks": ["A model of a step in thermal atomic layer etching. Materials and reagents are varied systematically, so this pair needn't be a known or workable etch. Each value is the energy of its equation's right side less the left, so a large positive one is a very unfavourable step. What isn't in square brackets is a gas. Each gas is the one written molecule, though some would condense or form dimers, as those of Al and Ga do strongly. Plane-wave PAW DFT, with no zero-point terms. Learned potentials proposed the structures, r²SCAN+rVV10 converged them, and any other method is a single point on those. RPBE has no dispersion term, so can put a state that dispersion binds, as it does a large adsorbed molecule, far too high. This sort missed our check against the temperatures at which chlorosilanes and TiCl₄ begin to etch fluoride powders, which tests only an order. Over 17 cases, the energy of an atom's whole removal from one flat face in r²SCAN+rVV10 put 28 of 38 like pairs (74%) in the measured order, where the mark was 75% and chance gives 50%. Those cases rest on seven slabs, and no other ligand or sort of surface was tested. With two or more ligands on the atom, one search alone can miss a far lower form. "], "members": [{"member": "Br", "note": "[Zr with 1 Br] → [vacancy] + ZrF₃Br. Its own record lists a doubt.", "r²SCAN+rVV10": 2.91, "HSE06-D3(BJ)": 2.71, "rev-vdW-DF2": 2.35, "ωB97M-V": 2.9}, {"member": "CH₃", "note": "[Zr with 1 CH₃] → [vacancy] + ZrF₃(CH₃). Its own record lists a doubt.", "r²SCAN+rVV10": 2.85, "HSE06-D3(BJ)": 2.64, "rev-vdW-DF2": 2.27, "ωB97M-V": 2.87}, {"member": "Cl", "note": "[Zr with 1 Cl] → [vacancy] + ZrF₃Cl. Its own record lists a doubt.", "r²SCAN+rVV10": 2.91, "HSE06-D3(BJ)": 2.7, "rev-vdW-DF2": 2.34, "ωB97M-V": 2.91}, {"member": "C₂H₅", "note": "[Zr with 1 C₂H₅] → [vacancy] + ZrF₃(C₂H₅). Its own record lists a doubt.", "r²SCAN+rVV10": 3.08, "HSE06-D3(BJ)": 2.95, "ωB97M-V": 3.05}, {"member": "H", "note": "[Zr with 1 H] → [vacancy] + ZrHF₃. With 1 H, 1 H lies under the surface, and no way there was calculated. So that state's energy isn't that of binding on top. Its own record lists a doubt.", "r²SCAN+rVV10": 3.2, "HSE06-D3(BJ)": 2.95, "rev-vdW-DF2": 2.55, "ωB97M-V": 3.1}, {"member": "I", "note": "[Zr with 1 I] → [vacancy] + ZrF₃I. Its own record lists a doubt.", "r²SCAN+rVV10": 2.91, "HSE06-D3(BJ)": 2.73, "rev-vdW-DF2": 2.35, "ωB97M-V": 2.89}, {"member": "NMe₂", "note": "[Zr with 1 NMe₂] → [vacancy] + ZrF₃(NMe₂). Its own record lists a doubt.", "r²SCAN+rVV10": 3.36, "HSE06-D3(BJ)": 3.14, "rev-vdW-DF2": 2.76, "ωB97M-V": 3.37}, {"member": "OCH₃", "note": "[Zr with 1 OCH₃] → [vacancy] + ZrF₃(OCH₃). Its own record lists a doubt.", "r²SCAN+rVV10": 3.32, "HSE06-D3(BJ)": 3.08, "rev-vdW-DF2": 2.72, "ωB97M-V": 3.31}, {"member": "acac", "note": "[Zr with 1 acac] → [vacancy] + ZrF₃(acac). Its own record lists a doubt.", "r²SCAN+rVV10": 3.47, "HSE06-D3(BJ)": 3.21, "rev-vdW-DF2": 2.78, "ωB97M-V": 3.49}, {"member": "hfac", "note": "[Zr with 1 hfac] → [vacancy] + ZrF₃(hfac). Its own record lists a doubt.", "r²SCAN+rVV10": 3.25, "HSE06-D3(BJ)": 3.0, "rev-vdW-DF2": 2.59, "ωB97M-V": 3.26}]}, {"quantity": "the energy of the whole removal from this site, in eV", "methods_and_checks": ["A model of a step in thermal atomic layer etching. Materials and reagents are varied systematically, so this pair needn't be a known or workable etch. Each value is the energy of its equation's right side less the left, so a large positive one is a very unfavourable step. What isn't in square brackets is a gas. Each gas is the one written molecule, though some would condense or form dimers, as those of Al and Ga do strongly. Plane-wave PAW DFT, with no zero-point terms. Learned potentials proposed the structures, r²SCAN+rVV10 converged them, and any other method is a single point on those. RPBE has no dispersion term, so can put a state that dispersion binds, as it does a large adsorbed molecule, far too high. This sort missed our check against the temperatures at which chlorosilanes and TiCl₄ begin to etch fluoride powders, which tests only an order. Over 17 cases, the energy of an atom's whole removal from one flat face in r²SCAN+rVV10 put 28 of 38 like pairs (74%) in the measured order, where the mark was 75% and chance gives 50%. Those cases rest on seven slabs, and no other ligand or sort of surface was tested. With two or more ligands on the atom, one search alone can miss a far lower form. "], "members": [{"member": "Br", "note": "[surface] + HBr → [vacancy] + ZrF₃Br + HF. Its own record lists a doubt.", "r²SCAN+rVV10": 3.15, "HSE06-D3(BJ)": 2.85, "rev-vdW-DF2": 2.62, "ωB97M-V": 3.19}, {"member": "CH₃", "note": "[surface] + CH₄ → [vacancy] + ZrF₃(CH₃) + HF. Its own record lists a doubt.", "r²SCAN+rVV10": 5.36, "HSE06-D3(BJ)": 4.99, "rev-vdW-DF2": 4.72, "ωB97M-V": 5.3}, {"member": "Cl", "note": "[surface] + HCl → [vacancy] + ZrF₃Cl + HF. Its own record lists a doubt.", "r²SCAN+rVV10": 3.17, "HSE06-D3(BJ)": 2.88, "rev-vdW-DF2": 2.62, "ωB97M-V": 3.19}, {"member": "C₂H₅", "note": "[surface] + C₂H₆ → [vacancy] + ZrF₃(C₂H₅) + HF. Its own record lists a doubt.", "r²SCAN+rVV10": 5.41, "HSE06-D3(BJ)": 5.06, "rev-vdW-DF2": 4.77, "ωB97M-V": 5.38}, {"member": "H", "note": "[surface] + H₂ → [vacancy] + ZrHF₃ + HF. Its own record lists a doubt.", "r²SCAN+rVV10": 5.23, "HSE06-D3(BJ)": 4.79, "rev-vdW-DF2": 4.59, "ωB97M-V": 5.09}, {"member": "I", "note": "[surface] + HI → [vacancy] + ZrF₃I + HF. Its own record lists a doubt.", "r²SCAN+rVV10": 3.28, "HSE06-D3(BJ)": 2.97, "rev-vdW-DF2": 2.76, "ωB97M-V": 3.33}, {"member": "NMe₂", "note": "[surface] + HNMe₂ → [vacancy] + ZrF₃(NMe₂) + HF. Its own record lists a doubt.", "r²SCAN+rVV10": 4.1, "HSE06-D3(BJ)": 3.8, "rev-vdW-DF2": 3.48, "ωB97M-V": 4.12}, {"member": "OCH₃", "note": "[surface] + CH₃OH → [vacancy] + ZrF₃(OCH₃) + HF. Its own record lists a doubt.", "r²SCAN+rVV10": 3.35, "HSE06-D3(BJ)": 3.05, "rev-vdW-DF2": 2.73, "ωB97M-V": 3.33}, {"member": "acac", "note": "[surface] + Hacac → [vacancy] + ZrF₃(acac) + HF. Its own record lists a doubt.", "r²SCAN+rVV10": 2.74, "HSE06-D3(BJ)": 2.5, "rev-vdW-DF2": 2.27, "ωB97M-V": 2.67}, {"member": "hfac", "note": "[surface] + Hhfac → [vacancy] + ZrF₃(hfac) + HF. Its own record lists a doubt.", "r²SCAN+rVV10": 2.89, "HSE06-D3(BJ)": 2.66, "rev-vdW-DF2": 2.41, "ωB97M-V": 2.85}]}]}